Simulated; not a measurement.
{"material": "amorphous SiO₂/largely crystalline HfO₂ with an oxide layer of 75% Ta and 25% Sn", "family": "dipole layers between amorphous silica and largely crystalline hafnia", "design": {"dopant": "Ta", "codopant": "Sn", "share": 25}, "added_cations_1e14_per_cm2": {"Sn": 1.81, "Ta": 5.44}, "method": "Learned potentials made this structure. NEP89 quenched the two films, and PET-MAD relaxed them, and then, with every mass set to 25 u, melted the middle of the stack at 5000 K, held it at 3200 K for 4.5 ps, cooled it to 1400 K in 9 ps and then to 100 K, and relaxed it. r²SCAN at 500 eV (PAW, Γ point, dipole correction) then relaxed it for up to 12 steps, towards 0.12 eV/Å. Atoms tagged 0 stayed where the potentials put them, and those tagged 2 moved as one body. The undoped stacks' and crystalline oxides' values were calculated beforehand in the DFT code, with the same PAW files. A threshold shift is the vacuum step of a blank, which is the same stack with a layer of HfO₂, less this stack's.", "check_against_measurements": "This method missed its check: for six elements, differences between mean shifts were 0.32 V off, where 0.25 was allowed and predicting no change gives 0.44. That supports a large change's direction, and not its size. The other quantities are unchecked. No measured shift was compared for Sn.", "limits": "There is no silicon channel, gate metal or fixed charge, and the layer was put at the interface by hand. The potentials have no explicit long-range electrostatics. PET-MAD's energies favour large dipoles more than r²SCAN's do, so it probably exaggerates differences between layers. The slab's free faces can set its gap. The melt's height is fixed by an assumed volume for each oxide, which the added thickness mostly repeats.", "note": "This is one small glass. Its step scatters from glass to glass by 0.6 to 1.2 V, depending on the layer, so only the mean of many is a prediction. A state's shares are as the DFT code divides it among the atoms, and another division would give other shares.", "zero_of_the_shifts": "The blank only adds HfO₂ to HfO₂, which should shift nothing, yet its vacuum step lies 0.26 ± 0.05 V from that of the stack with no layer, for an unknown cause. So the zero of these shifts is unsure by about that much, and those from the blank were mostly more negative than the measured ones. This layer's mean shift is negative from the blank and positive from the stack with no layer, so the calculation doesn't show which way it moves a threshold.", "threshold_shift_of_all_cells_V": {"mean": -0.155, "standard_error": 0.073, "cells": 118, "mean_from_the_stack_with_no_layer": 0.145}, "r2SCAN": {"vacuum_step_hafnia_less_silica_eV": -0.438, "slab_gap_eV": 2.805, "highest_filled_state_shares": {"O": 0.95, "Si": 0.0, "Hf": 0.04, "Ta": 0.0, "Sn": 0.0}, "lowest_empty_state_shares": {"O": 0.48, "Si": 0.03, "Hf": 0.0, "Ta": 0.17, "Sn": 0.31}, "threshold_shift_V": -0.852, "largest_force_left_eV_per_angstrom": 0.103, "dopants": {"Sn": {"effective_coordination_number": 4.71, "oxygen_bond_angstrom": 2.009, "share_of_its_oxygens_on_Si": 0.3, "share_of_its_oxygens_on_Hf": 0.6}, "Ta": {"effective_coordination_number": 4.67, "oxygen_bond_angstrom": 1.917, "share_of_its_oxygens_on_Si": 0.39, "share_of_its_oxygens_on_Hf": 0.39}}, "Si_O_Si_bridges": 42, "oxygens_on_one_Si": 12, "O_O_bonds": 0}, "structure_from_the_learned_potentials": {"cell_angstrom": [10.5, 10.5, 30.0], "elements": "O O O Si O Si Si Si Si O O O Si O O Si O O Si O Si O O Si O Si O Si O Si O O O O O Si O O Si O Si O O O O O O Si O O O O O O O Si O Si Si Si Si O Si O O O O O Si O O O O Hf O Hf Hf O O O O O O O O O Hf Hf O O O Hf O Hf O O O O Hf O Hf O O O Hf O Hf Hf O O O O Hf Hf Hf O Hf Hf O Hf O O O Hf Hf Hf O O O Hf O Hf O O O O O O O O Hf O O O O Ta O Ta O O O O Ta O O O O Ta Ta O Sn O O O Sn O O O O Ta O", "tags": "101001111001011111000011000010001111110101010010000100011110101101010100221221221222211121211122222122112111212212211112111122121221112121111222111111111111111111111111111", "positions_angstrom": [[2.255, 4.338, 10.645], [8.64, 5.703, 7.778], [1.936, 9.727, 9.43], [5.654, 4.928, 6.968], [6.681, 10.021, 9.078], [5.95, 0.917, 9.333], [0.377, 4.316, 13.11], [1.988, 7.065, 12.53], [1.292, 4.623, 9.374], [6.353, 4.644, 8.415], [8.553, 8.902, 7.66], [0.752, 9.082, 15.979], [1.719, 0.686, 8.759], [7.736, 0.771, 12.753], [8.042, 8.137, 12.897], [8.17, 1.006, 11.149], [4.607, 0.545, 10.165], [9.24, 2.184, 11.253], [2.967, 1.622, 6.19], [2.766, 3.223, 5.879], [8.082, 9.222, 9.157], [2.188, 3.916, 8.248], [7.931, 7.908, 10.1], [2.072, 2.798, 11.221], [8.873, 7.211, 5.631], [7.969, 4.474, 8.625], [9.904, 9.843, 5.619], [2.728, 4.519, 6.833], [0.961, 2.968, 12.404], [0.227, 0.651, 6.16], [0.451, 7.987, 7.001], [4.494, 1.259, 5.697], [5.109, 4.249, 13.049], [8.827, 10.292, 10.245], [8.043, 4.422, 10.216], [2.63, 8.288, 9.683], [1.683, 1.708, 10.068], [6.239, 6.682, 11.611], [8.563, 2.838, 6.237], [1.132, 8.1, 13.476], [8.208, 5.837, 6.208], [6.911, 1.689, 10.375], [2.876, 1.287, 7.784], [3.422, 2.505, 12.03], [8.455, 3.114, 7.851], [5.592, 3.574, 6.103], [9.496, 4.596, 12.306], [9.53, 8.482, 6.447], [0.432, 0.506, 7.776], [6.58, 5.996, 6.16], [1.726, 0.815, 5.498], [1.897, 7.492, 10.94], [4.114, 5.325, 7.094], [0.811, 6.047, 8.787], [7.326, 1.817, 5.822], [7.158, 8.0, 11.546], [1.583, 6.623, 15.564], [0.6, 7.79, 14.994], [4.687, 9.728, 11.122], [1.43, 6.865, 7.535], [3.995, 3.151, 13.408], [1.761, 5.754, 6.384], [9.305, 3.752, 10.946], [10.425, 3.89, 9.78], [8.563, 4.352, 5.552], [3.524, 7.024, 13.078], [5.712, 1.647, 7.936], [4.12, 8.494, 10.256], [5.797, 2.002, 6.365], [9.009, 10.099, 14.994], [2.737, 7.598, 8.165], [9.898, 2.016, 5.856], [8.261, 3.024, 22.689], [9.735, 10.024, 24.073], [3.844, 10.22, 15.666], [9.736, 3.024, 24.073], [1.897, 8.273, 22.97], [4.204, 2.973, 18.887], [0.53, 4.772, 24.441], [3.01, 6.523, 22.686], [9.515, 2.936, 18.555], [5.731, 6.525, 22.492], [8.589, 1.275, 24.502], [3.338, 4.774, 24.5], [8.259, 6.527, 22.689], [8.55, 1.364, 16.805], [5.559, 3.02, 20.393], [2.963, 8.082, 18.933], [0.53, 8.274, 24.444], [4.361, 8.442, 20.369], [5.73, 10.024, 22.492], [5.596, 10.071, 20.384], [6.902, 4.788, 20.795], [0.247, 6.554, 20.284], [0.484, 3.023, 22.485], [5.779, 1.273, 24.448], [3.013, 3.024, 22.685], [8.59, 8.276, 24.502], [4.484, 3.022, 24.076], [6.947, 1.216, 20.768], [7.148, 1.275, 22.977], [3.337, 1.274, 24.499], [6.819, 6.487, 18.862], [0.568, 1.57, 16.353], [7.149, 4.775, 22.975], [4.67, 0.154, 18.53], [5.488, 6.489, 20.404], [0.433, 9.994, 20.316], [0.481, 10.022, 22.486], [1.651, 1.225, 20.864], [0.482, 6.524, 22.487], [8.591, 4.776, 24.501], [5.498, 9.604, 17.008], [7.146, 8.275, 22.979], [1.9, 4.772, 22.97], [8.606, 2.75, 14.732], [2.984, 4.672, 19.181], [3.044, 1.31, 19.286], [9.33, 6.566, 18.71], [4.481, 10.023, 24.076], [4.187, 8.285, 17.357], [9.621, 4.735, 20.417], [1.613, 4.768, 20.802], [8.135, 4.819, 19.011], [1.898, 1.274, 22.969], [9.735, 6.524, 24.073], [4.084, 6.363, 19.014], [5.779, 4.773, 24.446], [0.207, 4.124, 14.704], [4.482, 6.522, 24.076], [5.734, 3.023, 22.491], [8.2, 1.329, 19.036], [1.602, 8.257, 20.811], [6.869, 8.277, 20.803], [3.337, 8.274, 24.498], [7.005, 2.992, 18.931], [0.53, 1.275, 24.441], [1.738, 2.891, 18.974], [4.388, 4.686, 20.73], [9.643, 1.226, 20.438], [0.288, 3.015, 20.325], [3.009, 10.024, 22.686], [8.258, 10.025, 22.689], [5.778, 8.274, 24.451], [3.942, 10.023, 12.542], [10.165, 0.03, 16.582], [6.299, 0.713, 15.578], [1.925, 4.793, 15.817], [6.043, 9.045, 14.457], [7.046, 9.93, 18.758], [9.524, 7.352, 15.058], [1.615, 6.533, 18.834], [7.691, 7.907, 14.824], [4.771, 1.892, 14.034], [1.957, 10.018, 18.882], [8.315, 4.499, 16.919], [3.195, 4.744, 17.087], [7.878, 1.078, 14.64], [4.8, 0.003, 14.198], [9.744, 10.141, 18.386], [5.262, 6.145, 13.178], [1.311, 5.619, 12.84], [9.605, 8.421, 20.363], [0.59, 4.302, 17.049], [8.068, 8.129, 19.009], [7.336, 8.435, 16.691], [2.914, 3.816, 14.433], [6.2, 9.335, 11.551], [6.61, 6.41, 14.619], [9.568, 3.273, 16.463], [4.367, 1.236, 20.799]]}, "structure_after_r2SCAN": {"cell_angstrom": [10.5, 10.5, 30.0], "elements": "O O O Si O Si Si Si Si O O O Si O O Si O O Si O Si O O Si O Si O Si O Si O O O O O Si O O Si O Si O O O O O O Si O O O O O O O Si O Si Si Si Si O Si O O O O O Si O O O O Hf O Hf Hf O O O O O O O O O Hf Hf O O O Hf O Hf O O O O Hf O Hf O O O Hf O Hf Hf O O O O Hf Hf Hf O Hf Hf O Hf O O O Hf Hf Hf O O O Hf O Hf O O O O O O O O Hf O O O O Ta O Ta O O O O Ta O O O O Ta Ta O Sn O O O Sn O O O O Ta O", "tags": "101001111001011111000011000010001111110101010010000100011110101101010100221221221222211121211122222122112111212212211112111122121221112121111222111111111111111111111111111", "positions_angstrom": [[2.339, 4.322, 10.609], [8.64, 5.703, 7.778], [1.997, 9.729, 9.43], [5.654, 4.928, 6.968], [6.681, 10.021, 9.078], [5.971, 0.925, 9.342], [0.54, 4.248, 13.054], [2.264, 6.909, 12.423], [1.324, 4.636, 9.384], [6.353, 4.644, 8.415], [8.553, 8.902, 7.66], [1.155, 8.796, 15.863], [1.719, 0.686, 8.759], [7.894, 0.604, 12.67], [8.286, 7.982, 12.75], [8.249, 0.984, 11.099], [4.688, 0.506, 10.239], [9.296, 2.173, 11.228], [2.967, 1.622, 6.19], [2.766, 3.223, 5.879], [8.082, 9.222, 9.157], [2.188, 3.916, 8.248], [8.001, 7.868, 10.018], [2.19, 2.77, 11.161], [8.873, 7.211, 5.631], [7.969, 4.474, 8.625], [9.904, 9.843, 5.619], [2.728, 4.519, 6.833], [1.105, 2.895, 12.356], [0.227, 0.651, 6.16], [0.451, 7.987, 7.001], [4.494, 1.259, 5.697], [5.478, 3.976, 12.853], [8.883, 10.287, 10.17], [8.091, 4.414, 10.216], [2.722, 8.294, 9.648], [1.692, 1.702, 10.04], [6.407, 6.551, 11.502], [8.563, 2.838, 6.237], [1.53, 7.986, 13.399], [8.208, 5.837, 6.208], [6.975, 1.682, 10.357], [2.876, 1.287, 7.784], [3.589, 2.42, 11.848], [8.455, 3.114, 7.851], [5.592, 3.574, 6.103], [9.617, 4.54, 12.321], [9.53, 8.482, 6.447], [0.432, 0.506, 7.776], [6.58, 5.996, 6.16], [1.726, 0.815, 5.498], [2.08, 7.413, 10.876], [4.114, 5.325, 7.094], [0.811, 6.047, 8.787], [7.326, 1.817, 5.822], [7.293, 7.885, 11.484], [2.005, 6.391, 15.429], [1.003, 7.533, 14.867], [4.805, 9.624, 11.104], [1.43, 6.865, 7.535], [4.301, 2.928, 13.21], [1.761, 5.754, 6.384], [9.357, 3.743, 10.944], [10.475, 3.888, 9.787], [8.563, 4.352, 5.552], [3.807, 6.718, 12.898], [5.712, 1.647, 7.936], [4.247, 8.477, 10.129], [5.797, 2.002, 6.365], [9.365, 9.81, 14.816], [2.737, 7.598, 8.165], [9.898, 2.016, 5.856], [8.893, 2.663, 22.448], [10.367, 9.662, 23.832], [4.216, 10.023, 15.584], [10.368, 2.662, 23.832], [2.529, 7.912, 22.729], [4.813, 2.627, 18.641], [1.162, 4.41, 24.2], [3.642, 6.162, 22.445], [10.088, 2.592, 18.345], [6.363, 6.164, 22.251], [9.221, 0.914, 24.261], [3.97, 4.412, 24.259], [8.891, 6.166, 22.449], [9.006, 1.094, 16.598], [6.155, 2.662, 20.162], [3.551, 7.734, 18.715], [1.162, 7.913, 24.203], [4.98, 8.089, 20.132], [6.362, 9.663, 22.252], [6.196, 9.72, 20.161], [7.512, 4.435, 20.569], [0.862, 6.212, 20.043], [1.116, 2.662, 22.244], [6.411, 0.912, 24.208], [3.645, 2.663, 22.444], [9.222, 7.915, 24.261], [5.116, 2.661, 23.835], [7.556, 0.854, 20.54], [7.78, 0.914, 22.736], [3.969, 0.913, 24.258], [7.397, 6.121, 18.64], [1.032, 1.314, 16.011], [7.781, 4.413, 22.735], [5.273, -0.178, 18.322], [6.076, 6.138, 20.177], [1.05, 9.671, 20.084], [1.113, 9.661, 22.246], [2.274, 0.879, 20.621], [1.114, 6.163, 22.246], [9.223, 4.415, 24.26], [6.07, 9.28, 16.798], [7.778, 7.914, 22.738], [2.532, 4.411, 22.729], [9.074, 2.472, 14.538], [3.602, 4.312, 18.946], [3.653, 0.961, 19.051], [9.907, 6.21, 18.501], [5.113, 9.662, 23.836], [4.772, 7.958, 17.116], [10.244, 4.388, 20.194], [2.236, 4.428, 20.547], [8.725, 4.458, 18.834], [2.53, 0.913, 22.729], [10.367, 6.163, 23.832], [4.664, 6.025, 18.795], [6.411, 4.412, 24.205], [0.518, 4.029, 14.646], [5.114, 6.161, 23.835], [6.366, 2.662, 22.251], [8.802, 0.985, 18.863], [2.218, 7.902, 20.563], [7.49, 7.922, 20.566], [3.969, 7.912, 24.257], [7.597, 2.639, 18.72], [1.162, 0.913, 24.2], [2.34, 2.532, 18.728], [5.0, 4.33, 20.489], [10.255, 0.902, 20.262], [0.908, 2.671, 20.094], [3.641, 9.663, 22.445], [8.89, 9.664, 22.448], [6.41, 7.912, 24.21], [4.079, 9.774, 12.551], [10.62, -0.203, 16.345], [6.649, 0.57, 15.449], [2.376, 4.564, 15.696], [6.415, 8.818, 14.5], [7.643, 9.575, 18.535], [9.933, 7.063, 14.833], [2.19, 6.208, 18.57], [8.098, 7.617, 14.663], [5.038, 1.629, 13.788], [2.567, 9.672, 18.656], [8.817, 4.204, 16.736], [3.748, 4.486, 16.847], [8.254, 0.838, 14.542], [5.131, -0.235, 14.105], [10.338, 9.962, 18.173], [5.549, 5.867, 13.071], [1.46, 5.537, 12.738], [10.226, 8.104, 20.06], [1.126, 3.963, 16.932], [8.636, 7.756, 18.793], [7.869, 8.075, 16.537], [3.252, 3.621, 14.235], [6.317, 9.21, 11.559], [6.952, 6.156, 14.448], [10.067, 2.998, 16.26], [4.973, 0.888, 20.572]]}, "run_times": ["melt and quench of 2 cells with the learned potential PET-MAD, 64 runs (171 atoms): 2,475 to 5,397 s each on 4 vCPUs (AMD EPYC, Intel Xeon).", "r²SCAN relaxation, 128 runs (171 atoms): 139 to 2,448 s each on 16 vCPUs (AMD EPYC, Intel Xeon).", "HSE06 single point, 4 runs (171 atoms): 484 to 1,053 s each on 16 vCPUs (AMD EPYC, Intel Xeon)."]}